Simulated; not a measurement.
{"formula": "CsK3Na2Bi2", "space_group": "P3m1", "property": "electric field gradients and quadrupole couplings", "method": {"name": "r²SCAN+rVV10", "program": "dft", "known_error": "In our tests on 74 crystals, 83 quadrupole couplings of various elements lay typically 10% from the measured ones, and within 25% four times in five, though small ones can be far off."}, "notes": ["The gradients are for atoms at rest. Vzz is the tensor's principal value of largest size. A coupling is the size of eQVzz/h, for the isotope's tabulated quadrupole moment Q (Stone, IAEA, INDC(NDS)-0833, 2021, and for Bi arXiv:2503.19488). A site's number counts its element's sites in the structure's order. The gradients are calculated with harder PAW data than usual, which can change the gradients at elements other than Bi by about a tenth.", "Spin–orbit coupling is left out, which can move the gradients at and beside Bi. In our tests it moved some heavy elements' by next to nothing, and Bi's in Bi₂Se₃ by over half.", "The remaining notes are on the crystal's structure and ground state.", "Without spin–orbit coupling, the gap in r²SCAN+rVV10 of a compound of Pb, Bi or Po can be far wider than the real one, as it is in PbTe and Bi₂Te₃.", "With spin–orbit coupling a gap in r²SCAN+rVV10 is usually too narrow, so it needn't be nearer the real one than the gap without."], "structure": {"cell": {"a": 5.724, "c": 11.548}, "sites": [["Cs", "1a", 0, 0, 0], ["K", "1a", 0, 0, 0.3317], ["K", "1b", "1/3", "2/3", 0.497], ["K", "1b", "1/3", "2/3", 0.8176], ["Na", "1c", "2/3", "1/3", 0.1872], ["Na", "1c", "2/3", "1/3", 0.6516], ["Bi", "1a", 0, 0, 0.6552], ["Bi", "1b", "1/3", "2/3", 0.1778]], "relaxed_in": "r²SCAN+rVV10", "starting_structure": "a calculated one from the Open Quantum Materials Database"}, "values": {"sites": {"Cs": {"Vzz_1e21_V_per_m2": -3.48, "asymmetry": 0.0, "isotope": "133Cs", "quadrupole_coupling_size_MHz": 0.289, "highest_NQR_line_MHz": 0.062}, "K1": {"Vzz_1e21_V_per_m2": -0.46, "asymmetry": 0.0, "isotope": "39K", "quadrupole_coupling_size_MHz": 0.669, "highest_NQR_line_MHz": 0.334}, "K2": {"Vzz_1e21_V_per_m2": -0.76, "asymmetry": 0.0, "isotope": "39K", "quadrupole_coupling_size_MHz": 1.11, "highest_NQR_line_MHz": 0.554}, "K3": {"Vzz_1e21_V_per_m2": 0.056, "asymmetry": 0.0, "isotope": "39K", "quadrupole_coupling_size_MHz": 0.082, "highest_NQR_line_MHz": 0.041}, "Na1": {"Vzz_1e21_V_per_m2": 1.73, "asymmetry": 0.0, "isotope": "23Na", "quadrupole_coupling_size_MHz": 4.35, "highest_NQR_line_MHz": 2.18}, "Na2": {"Vzz_1e21_V_per_m2": 1.61, "asymmetry": 0.0, "isotope": "23Na", "quadrupole_coupling_size_MHz": 4.04, "highest_NQR_line_MHz": 2.02}, "Bi1": {"Vzz_1e21_V_per_m2": -5.75, "asymmetry": 0.0, "Vzz_axis": "along c", "isotope": "209Bi", "quadrupole_coupling_size_MHz": 58.7, "highest_NQR_line_MHz": 9.78}, "Bi2": {"Vzz_1e21_V_per_m2": 5.98, "asymmetry": 0.0, "Vzz_axis": "along c (towards a neighbouring K)", "isotope": "209Bi", "quadrupole_coupling_size_MHz": 61.0, "highest_NQR_line_MHz": 10.2}}}, "ground_state": {"method": "r²SCAN+rVV10", "program": "dft", "energy_above_hull_meV_per_atom": 24, "magnetic_order": "none"}, "notes_on_the_results": {"notes": ["By Löwdin's projections, Bi1's p orbital along the axis of Vzz holds 1.54 electrons, and the two across it 1.55 each on average; Bi2's p orbital along the axis of Vzz holds 1.49 electrons, and the two across it 1.47 each on average. These counts move charge from anions to cations, so they compare only between sites with like neighbours, and to about 0.03 electron. In our tests an imbalance of under 0.2 electron followed the gradient poorly."]}, "run_times": {"this_property": ["r²SCAN+rVV10 single point with electric field gradients (8 atoms, 196 k-points, 800 eV cutoff): 2.0 min on 4 vCPUs (Intel Xeon).", "r²SCAN+rVV10 single point (8 atoms, 196 k-points): 45 s on 4 vCPUs (Intel Xeon).", "Together these used 11 vCPU-minutes."]}}